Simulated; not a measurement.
{"formula": "CuSeO4", "space_group": "Pnma", "property": "band gap and magnetic moments under pressure", "method": {"name": "r²SCAN, from cells of slightly less and more volume with the shape and atoms relaxed, at 0 K", "program": "dft", "known_error": "In our tests of r²SCAN on nine mostly stiff crystals without moments, the gap's dE/d ln V was on average 1.0 eV from the measured one and its dE/dP 7 meV per GPa, though a soft crystal's error per GPa can be many times that, and those tests say nothing of a magnet's slopes."}, "notes": ["The remaining notes are on the crystal's structure and ground state.", "r²SCAN can choose the wrong magnetic order, or give one to a crystal that really has none."], "caution": "Some of these results are doubtful; see the notes after them.", "structure": {"cell": {"a": 8.811, "b": 6.752, "c": 5.002}, "sites": [["Cu", "4a", 0, 0, 0], ["Se", "4c", 0.1848, 0.25, 0.4473], ["O", "4c", 0.1267, 0.25, 0.7553], ["O", "4c", 0.3773, 0.25, 0.4209], ["O", "8d", 0.1323, 0.0444, 0.2959]], "relaxed_in": "r²SCAN", "starting_structure": "a calculated one from the Materials Project"}, "values": {"gap_slope_with_pressure_meV_per_GPa": -28.4, "gap_slope_with_log_volume_eV": 1.64, "least_direct_gap_slope_with_log_volume_eV": null, "log_moment_slope_with_log_volume": -0.11, "hydrostatic_bulk_modulus_GPa": 57.7}, "ground_state": {"method": "r²SCAN", "program": "dft", "energy_above_hull_meV_per_atom": 0, "band_gap_eV": 1.22, "magnetic_order": "antiferromagnetic"}, "notes_on_the_results": {"notes": ["With 2% less and more volume (steps of 0.02 in ln V), and the shape and atoms relaxed, in the same magnetic order, the pressure changes by +1.23 and −1.08 GPa, which is a bulk modulus of 57.7 GPa. Each 1% of volume changes a by 0.04%, b by 0.46% and c by 0.51%.", "The r²SCAN gap changes by −29 meV when squeezed and by +36 meV when stretched, so dE/d ln V is 1.64 eV and dE/dP is −28.4 meV per GPa.", "The least direct gap changes by −33 meV when squeezed and by +42 meV when stretched. Those make no single slope. The squeezed side alone gives a dE/d ln V of 1.64 eV and the stretched side 2.09, and neither counts as a result.", "The integral of the spin density's size, which is 0.16 μB per atom, changes by +0.19% when squeezed and by −0.23% when stretched, so d ln m/d ln V is −0.11.", "The remaining notes are on the crystal's structure and ground state.", "Without a U, the gap in r²SCAN of a compound with moments on an open d shell can be several times too narrow."]}, "run_times": {"this_property": ["r²SCAN relaxation in a fixed cell, 6 runs (24 atoms, 120 k-points, spin-polarised): from 27 s (1 step) to 74 s (6 steps) on 16 vCPUs (AMD EPYC), summing to 5.4 min.", "r²SCAN single point with band energies, 3 runs (24 atoms, 120 k-points, spin-polarised): from 28 s to 35 s (both of those: bands at 60 k-points) on 16 vCPUs (AMD EPYC), summing to 97 s.", "Together these used 1.9 vCPU-hours."]}}